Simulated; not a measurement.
{"film": "amorphous In–Ga–Zn oxide (In:Ga:Zn = 5:1:6)", "defect": "an oxygen vacancy", "method": "Plane-wave PAW DFT in VASP 6.6.1, with the potentials In_d, Ga_d_GW, Zn, O and H, at 450 eV, in a periodic amorphous cell of about 72 metal atoms, made self-consistent at the one k-point (¼, ¼, ¼). Each run begins with a rough one in PBEsol, which in a charged cell gives a BRMIX warning, as it starts from neutral atoms. Every run is a single point at a structure that r²SCAN relaxed in our DFT code, in a cell that a learned potential had quenched. A defect's structure is a minimum from a search about one site. It needn't be the lowest there, nor its charge the stable one. The cell has one defect for about 100 O, and a uniform background cancels any charge. Its O are matched to the perfect film's by the least movement, which also names any vacant site, and a distance from the defect is from the nearest of that site and its H. r²SCAN and LAK are meta-GGAs, and HSE06 is a screened hybrid. A quadrupole coupling, as NMR sees it, is C_Q = eQV_zz/h, where V_zz is the largest principal value in size of the electric field gradient at the nucleus, with the atoms at rest and no spin. η is that tensor's asymmetry, from 0 to 1, and near 1 the sign of C_Q means little. Q is 2.85783 for ²H, −25.58 for ¹⁷O, 772 for ¹¹⁵In, 107 for ⁷¹Ga and 122 for ⁶⁷Zn, in mb (Pyykkö, Mol. Phys. 116, 1328, 2018), the last good to 8%. The cores are frozen, so their polarisation is left out. The atoms described are any H, any hydroxyl's O, the nearest metal to any H on metal and, where electrons are trapped, the nearby metal or pair of metals whose spheres gain most s electrons in r²SCAN. Beside an H, those must also match the metals that hold the electrons in our DFT code. If that leaves no O or no metal, the most changed one is added, which is that within 4 Å whose 1s level the defect moves most, up or down. In, Ga and Zn count as bonded to O within 2.65, 2.35 and 2.5 Å, and to H within 2.45, 2.2 and 2.25, and H to O within 1.3.", "film's_making": "The film is modelled by 7 cubic, periodic and stoichiometric cells of 162 atoms, with no surface and no hydrogen of their own. A learned potential cooled each from a melt, at 10 K/ps from 1,900 to 700 K, at no pressure. 1 more of this film's cells was dropped for beginning to crystallise. r²SCAN relaxed the cells to zero pressure, though a cube keeps a shear stress of about 1 GPa, and aged them: it put a vacancy (neutral, and +2) or a proton at each O, or a hydride beside each metal atom, relaxed, undid that and relaxed again, and kept any form that was over 0.04 eV lower with no O–O or metal–metal bond. A wider search can still find lower ones. A sputtered or ALD film isn't made so, and its structure may differ.", "known_errors": "Against PySCF's r²SCAN with all electrons in 11 small molecules, the gradients at In, Ga and Zn were on average 10 to 12% too small with the usual potentials, and 2 to 4% with semicore ones, which free the next s and p shells. With either they were about 4% too small at O, and 3% too large at H. In four cells of amorphous InGaZnO₄, semicore potentials raised In's by 10%, Ga's by 9% and Zn's by 4%. No value here is corrected for that. In five defects' cells with the usual potentials, a cutoff of 600 eV or four k-points moved an element's in r²SCAN by under 1% on average. No larger cell was tried, and no second code has repeated a film.", "lab_check": "Against seven measured couplings of Zn, Ga and O in crystalline oxides and hydroxides, r²SCAN's median miss was 20%, which misses our bar of 15%, LAK's 20% and HSE06's 18%. r²SCAN's were 20 to 26% too small at three Ga, 43% at the one Zn, and up to 17% too large at three O. With semicore potentials, which we tried afterwards, its median miss was 18%. We found none at In or H, or in a film.", "series": "Quadrupole couplings: oxygen vacancies in amorphous In–Ga–Zn oxide (In:Ga:Zn = 5:1:6)", "cell": {"name": "cell 2, site 109", "atoms_with_no_defect": "In30 Ga6 Zn36 O90", "side_Å": 12.76, "film's_density_g/cm³": 6.14}, "charge": "+2", "metals_about_the_vacant_site_in_the_perfect_film": "InGaZn2", "atoms_within_4_Å_of_the_defect_or_described_below,_by_their_numbers_in_this_cell,_xyz_in_Å": "the vacant site: 0.00 0.00 0.00; In 29: 2.16 0.40 0.00; Zn 42: -1.48 -0.62 -2.07; O 74: -0.75 -2.16 1.49; O 139: -2.02 1.47 1.23; O 109: -1.74 1.24 -1.80; Zn 68: 0.51 -1.10 2.53; O 115: 2.12 -1.20 1.43; O 116: 1.75 1.36 -1.84; Ga 31: -1.73 2.32 -0.32; Zn 46: -0.44 -2.93 -0.20; O 151: -0.06 3.14 -0.25; O 130: 1.95 2.00 1.51; O 120: 2.76 -1.15 -1.37; O 89: -1.24 -2.55 -1.84; O 141: 0.05 -0.73 -3.40; Zn 52: 0.41 2.74 -2.17; Zn 36: 1.97 -0.19 -3.13; O 110: 0.61 0.30 3.84", "about_this_form": ["This form is a minimum in r²SCAN, but not in HSE06. Relaxing it in HSE06 in our DFT code led to another structure, with a move of 0.5 Å. All values here, HSE06's included, are at r²SCAN's structure."], "nuclei": [{"nucleus": "¹⁷O of atom 115", "is": "the most changed O within 4 Å", "neighbours_(and_how_many_O_each_metal_has)": "Ga at 1.86 Å (4 O), Zn at 1.96 Å (4 O), In at 2.15 Å (5 O), Zn at 2.29 Å (4 O)", "from_the_defect_Å": 2.83, "in_the_perfect_film": "Ga at 1.83 Å (4 O), Zn at 2.05 Å (4 O), Zn at 2.08 Å (5 O), In at 2.25 Å (6 O)", "moved_from_there_Å": 0.04, "in_the_perfect_film_in_r²SCAN": {"C_Q_MHz": 4.52, "η": 0.41}, "C_Q_MHz": {"r²SCAN": 4.56, "LAK": 4.29, "HSE06": 4.78}, "η": {"r²SCAN": 0.74, "LAK": 0.79, "HSE06": 0.74}}, {"nucleus": "¹¹⁵In of atom 29", "is": "the most changed metal within 4 Å", "neighbours": "O at 2.12, 2.13, 2.15, 2.16 and 2.20 Å; nearest metal Zn at 3.05 Å", "from_the_defect_Å": 2.19, "in_the_perfect_film": "O at 2.11, 2.15, 2.16, 2.17, 2.25 and 2.29 Å; nearest metal Zn at 2.95 Å", "moved_from_there_Å": 0.12, "in_the_perfect_film_in_r²SCAN": {"C_Q_MHz": -110, "η": 0.16}, "C_Q_MHz": {"r²SCAN": 243, "LAK": 238, "HSE06": 259}, "η": {"r²SCAN": 0.29, "LAK": 0.29, "HSE06": 0.29}}], "other_atoms_within_4_Å": {"columns": "the atom (and its neighbours), its distance from the defect in Å, C_Q in MHz in the perfect film in r²SCAN, the same here in r²SCAN, LAK and HSE06, and η here in r²SCAN", "rows": ["Zn 42 (4 O) 2.62 27.7 39.9 40.5 40.4 0.68", "O 74 (InZn2, was InZn3) 2.73 2.81 4.84 4.60 5.02 0.54", "O 139 (InGaZn) 2.79 3.19 3.07 2.89 3.17 0.50", "O 109 (GaZn2) 2.79 2.29 -3.77 -3.55 -3.94 0.66", "Zn 68 (4 O) 2.80 16.6 29.9 30.4 30.7 0.66", "O 116 (InZn3) 2.89 -1.20 -1.81 -1.77 -1.92 0.41", "Ga 31 (4 O) 2.91 19.1 19.5 19.5 20.3 0.69", "Zn 46 (3 O, was 4 O) 2.97 -23.2 55.8 56.8 56.4 0.27", "O 151 (InGaZn2) 3.15 -2.88 2.75 2.60 2.82 0.81", "O 130 (In3Zn) 3.18 2.14 -2.64 -2.50 -2.77 0.77", "O 120 (InGaZn2) 3.29 -2.91 3.23 -3.07 3.36 0.91", "O 89 (InZn3) 3.38 -1.39 1.78 1.75 1.76 0.89", "O 141 (In2Zn2) 3.48 -2.34 1.42 1.37 1.47 0.73", "Zn 52 (4 O) 3.52 33.9 32.8 33.5 33.0 0.34", "Zn 36 (5 O) 3.70 10.2 13.7 14.1 13.9 0.65", "O 110 (InZn3) 3.89 -5.00 -5.41 -5.14 -5.68 0.28"]}, "run_times": ["r²SCAN ground state, with core levels and field gradients, in VASP, 2 runs (161 to 162 atoms): 599 to 799 s each on 16 vCPUs (AMD EPYC).", "LAK ground state, with core levels and field gradients, in VASP (161 atoms): 672 s on 16 vCPUs (Intel Xeon).", "HSE06 ground state, with core levels and field gradients, in VASP (161 atoms): 2,753 s on 16 vCPUs (AMD EPYC)."]}